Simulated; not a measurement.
{"material": "amorphous Al₀.₈Sr₀.₂O₁.₀₂N₀.₂₅ on InP", "family": "amorphous insulators on silicon, germanium and other cubic channels", "design": {"channel": "InP", "host": "Al", "guest": "Sr", "share": 0.2, "nitrogen": 0.2}, "what": "one periodic stack of amorphous Al₀.₈Sr₀.₂O₁.₀₂N₀.₂₅ and InP(001), with two interfaces", "formula": "Al60In48Sr15N22O84P40", "method": "A stack is periodic, with two abrupt interfaces on InP(001), and has no native oxide, interlayer, hydrogen or fixed charge. Both of the channel's faces end in In. The insulator has just enough extra anions to take the electrons of the faces' cut bonds. The insulator was melted and quenched between the faces by the learned potential PET-MAD, with every mass set to 25 u, under restraints that keep the channel whole, its back bonds free of anions, the anions apart and the film unpolarised. Then r²SCAN relaxed it for up to about eight steps at one k-point, with the channel's inner planes held, and lined up the two sides by the potentials at their atoms. The insulator's edges are medians over 6 cells of the glass alone, which PET-MAD quenched and r²SCAN relaxed. They are from PBE0 with 1/ε∞ of exact exchange, in one snapshot of PET-MAD's zero-point and 300 K vibrations. The channel's edges are HSE06's at r²SCAN's lattice, with the valence edge raised as spin–orbit coupling raises r²SCAN's. The code is our DFT code, but for the channel's lattice and spin–orbit shift and the glass's ε∞, which are VASP's.", "check_against_measurements": {"summary": "This method failed its check, against internal photoemission from one group on 12 channels and photoemission from seven groups on silicon. Between channels, a change in the insulator's conduction edge over the channel's valence edge was 0.68 eV off (root mean square), where 0.5 was allowed and predicting no change gives 0.70. A change of insulator was 0.69 eV off for electrons, against 0.64, and 0.87 for holes, against 0.92. Without silica, both were about twice as far off as predicting no change. Against internal photoemission, the conduction edges of insulators other than silica lay 0.5 eV too low on silicon, on average, and 0.5 eV too high on germanium. Barriers for holes were 0.7 eV too high on average, and Al₂O₃'s and HfO₂'s on silicon 0.9 to 2.3 eV too high. Nine of the alloy channels weren't compared, SiGe among them. The channel's gap, which the barrier for electrons subtracts, is unchecked, as are the density, the permittivity and the bonds.", "properties": {}}, "caveats": ["The potential feels no long-range field, and it sets where the ions near the interface end up, and so the interface's dipole. Melting eight pairs again in r²SCAN moved their mean barriers by up to 0.7 eV, and the standard errors leave that out.", "A stack has a gap if r²SCAN gives it over 0.3 eV at its one k-point. The others are averaged in, and the mean is unsound if they are the majority.", "By our own rule, a cell is partly crystallised if its cations' strongest Bragg peak is over half a perfect crystal's. Glassy ones have 0.15 to 0.4 of it, and some lie between.", "The hybrid's gaps of these glasses can miss those of real films by about 2 eV either way. Silica's is 9.9 eV against a measured 8.9 (Afanas'ev and Stesmans, 2000)."], "against_photoemission": "This very pair wasn't compared. In the check's Al₂O₃ on InP, the insulator's conduction edge over the channel's valence edge is within 0.1 eV of one group's measured value, and the barrier for holes is 1.08 eV above what follows from that group's gap of the insulator. Nitrogen moves the valence edge, and this design may miss by another amount.", "this_stack": {"electron_barrier_ev": 2.45, "hole_barrier_ev": 1.717, "r2scan_gap_at_one_k_point_ev": 0.053}, "mean_of_all_stacks": {"electron_barrier_ev": 2.385, "hole_barrier_ev": 1.777, "percent_with_a_gap": 80.0}, "partly_crystallised": false, "strongest_bragg_peak_of_the_cations": 0.131, "mean_atom_of_the_channel_faces": {"bonds_to_insulator_anions": 1.875, "bonds_to_insulator_cations": 0.375, "bonds_along_the_face": 0.25, "share_with_under_four_bonds": 0.062}, "largest_force_left_ev_angstrom": 0.277, "quench_ps": 13.8, "structure_from_learned_potential": {"lattice_angstrom": [[11.81, 0.0, 0.0], [0.0, 11.81, 0.0], [0.0, 0.0, 34.867]], "sites_fractional": [["In", 0.0175, 0.0122, 0.4127], ["In", 0.2965, 0.2959, 0.421], ["In", 0.9952, 0.4783, 0.425], ["In", 0.2963, 0.7581, 0.43], ["In", 0.5596, 0.0545, 0.4186], ["In", 0.7614, 0.2694, 0.4225], ["In", 0.5082, 0.5136, 0.4213], ["In", 0.8147, 0.7721, 0.4323], ["P", 0.1364, 0.3844, 0.3795], ["P", 0.3877, 0.1327, 0.3833], ["P", 0.1484, 0.8721, 0.3824], ["P", 0.3952, 0.6478, 0.3787], ["P", 0.6321, 0.3869, 0.3812], ["P", 0.8831, 0.1405, 0.3775], ["P", 0.6542, 0.8844, 0.3869], ["P", 0.8867, 0.6275, 0.3842], ["In", 0.0131, 0.2634, 0.337], ["In", 0.2586, 0.0065, 0.3387], ["In", 0.0098, 0.7549, 0.3394], ["In", 0.2594, 0.5138, 0.3394], ["In", 0.5064, 0.2577, 0.3378], ["In", 0.7595, 0.0071, 0.3376], ["In", 0.52, 0.7708, 0.3385], ["In", 0.7572, 0.5103, 0.3386], ["P", 0.125, 0.125, 0.2964], ["P", 0.375, 0.375, 0.2964], ["P", 0.125, 0.625, 0.2964], ["P", 0.375, 0.875, 0.2964], ["P", 0.625, 0.125, 0.2964], ["P", 0.875, 0.375, 0.2964], ["P", 0.625, 0.625, 0.2964], ["P", 0.875, 0.875, 0.2964], ["In", 0.0, 0.0, 0.254], ["In", 0.25, 0.25, 0.254], ["In", 0.0, 0.5, 0.254], ["In", 0.25, 0.75, 0.254], ["In", 0.5, 0.0, 0.254], ["In", 0.75, 0.25, 0.254], ["In", 0.5, 0.5, 0.254], ["In", 0.75, 0.75, 0.254], ["P", 0.125, 0.375, 0.2117], ["P", 0.375, 0.125, 0.2117], ["P", 0.125, 0.875, 0.2117], ["P", 0.375, 0.625, 0.2117], ["P", 0.625, 0.375, 0.2117], ["P", 0.875, 0.125, 0.2117], ["P", 0.625, 0.875, 0.2117], ["P", 0.875, 0.625, 0.2117], ["In", 0.0, 0.25, 0.1694], ["In", 0.25, 0.0, 0.1694], ["In", 0.0, 0.75, 0.1694], ["In", 0.25, 0.5, 0.1694], ["In", 0.5, 0.25, 0.1694], ["In", 0.75, 0.0, 0.1694], ["In", 0.5, 0.75, 0.1694], ["In", 0.75, 0.5, 0.1694], ["P", 0.125, 0.125, 0.127], ["P", 0.375, 0.375, 0.127], ["P", 0.125, 0.625, 0.127], ["P", 0.375, 0.875, 0.127], ["P", 0.625, 0.125, 0.127], ["P", 0.875, 0.375, 0.127], ["P", 0.625, 0.625, 0.127], ["P", 0.875, 0.875, 0.127], ["In", 0.0006, 0.9972, 0.0847], ["In", 0.2571, 0.2457, 0.0839], ["In", 0.9917, 0.51, 0.0841], ["In", 0.2552, 0.7453, 0.084], ["In", 0.5035, 0.9963, 0.0832], ["In", 0.7496, 0.2494, 0.0867], ["In", 0.5014, 0.4993, 0.0834], ["In", 0.7493, 0.7532, 0.0802], ["P", 0.1374, 0.3909, 0.0468], ["P", 0.3787, 0.1213, 0.0386], ["P", 0.126, 0.8741, 0.0417], ["P", 0.3875, 0.6315, 0.041], ["P", 0.6229, 0.3631, 0.0449], ["P", 0.8676, 0.1192, 0.0455], ["P", 0.6262, 0.8822, 0.0371], ["P", 0.8713, 0.6231, 0.0357], ["In", 0.9927, 0.2662, 0.0185], ["In", 0.2823, 0.9645, 0.001], ["In", 0.0298, 0.7301, 0.9976], ["In", 0.2511, 0.5149, 0.9998], ["In", 0.544, 0.2141, 0.9971], ["In", 0.7205, 0.0462, 0.9935], ["In", 0.488, 0.7718, 0.9902], ["In", 0.7326, 0.4772, 0.9952], ["O", 0.8183, 0.1878, 0.5163], ["O", 0.554, 0.5396, 0.7421], ["N", 0.4133, 0.1985, 0.7522], ["Sr", 0.8454, 0.3601, 0.8614], ["Al", 0.9771, 0.2652, 0.5925], ["Al", 0.0851, 0.0627, 0.7303], ["Al", 0.6054, 0.0185, 0.5564], ["O", 0.047, 0.9942, 0.5348], ["O", 0.1986, 0.7468, 0.7402], ["N", 0.2249, 0.7172, 0.4814], ["O", 0.0316, 0.5589, 0.4756], ["O", 0.049, 0.7124, 0.5344], ["Al", 0.351, 0.5771, 0.5961], ["O", 0.4316, 0.4046, 0.8908], ["Al", 0.0583, 0.6917, 0.7435], ["Al", 0.3461, 0.313, 0.7845], ["Al", 0.4936, 0.7891, 0.5761], ["N", 0.2391, 0.2149, 0.9026], ["O", 0.0247, 0.3553, 0.9084], ["O", 0.6137, 0.7973, 0.9458], ["Al", 0.59, 0.6504, 0.933], ["Al", 0.1421, 0.3966, 0.7351], ["O", 0.701, 0.7704, 0.4767], ["Al", 0.4195, 0.7509, 0.6591], ["O", 0.4087, 0.59, 0.6486], ["Al", 0.8392, 0.1114, 0.9101], ["Al", 0.9252, 0.6931, 0.8256], ["O", 0.4821, 0.9323, 0.5623], ["Al", 0.2699, 0.8429, 0.7069], ["N", 0.775, 0.9509, 0.7959], ["Al", 0.735, 0.9944, 0.7458], ["O", 0.8938, 0.3707, 0.7687], ["O", 0.3015, 0.4485, 0.9502], ["Al", 0.0647, 0.7566, 0.9049], ["Al", 0.0035, 0.4556, 0.7983], ["O", 0.0675, 0.3567, 0.8254], ["O", 0.4738, 0.4915, 0.5863], ["O", 0.2355, 0.0217, 0.841], ["O", 0.9454, 0.8641, 0.59], ["Al", 0.2929, 0.2533, 0.5015], ["Sr", 0.0062, 0.2292, 0.4905], ["Al", 0.7173, 0.8437, 0.5255], ["O", 0.994, 0.7477, 0.6985], ["Al", 0.9082, 0.8703, 0.6867], ["O", 0.4963, 0.1175, 0.531], ["O", 0.0981, 0.0117, 0.4678], ["O", 0.1435, 0.418, 0.6836], ["O", 0.5408, 0.5818, 0.4759], ["N", 0.3618, 0.7042, 0.5614], ["N", 0.8138, 0.5653, 0.7007], ["Al", 0.4501, 0.469, 0.9412], ["O", 0.747, 0.5384, 0.7714], ["O", 0.8223, 0.0103, 0.948], ["Al", 0.7618, 0.3077, 0.5392], ["Al", 0.0799, 0.2749, 0.6756], ["O", 0.7788, 0.7217, 0.8292], ["N", 0.8143, 0.7795, 0.6512], ["O", 0.1438, 0.1643, 0.6462], ["N", 0.4297, 0.6443, 0.9345], ["Al", 0.3923, 0.255, 0.9133], ["O", 0.6074, 0.9731, 0.7234], ["O", 0.1287, 0.9599, 0.6151], ["Sr", 0.3638, 0.585, 0.728], ["O", 0.6286, 0.7176, 0.6973], ["Al", 0.2986, 0.1485, 0.7188], ["Al", 0.7844, 0.1487, 0.6065], ["O", 0.2616, 0.1261, 0.5245], ["Al", 0.3749, 0.0374, 0.5514], ["Al", 0.6608, 0.7113, 0.6494], ["O", 0.1884, 0.2677, 0.4665], ["O", 0.6101, 0.1312, 0.8132], ["Al", 0.5618, 0.8292, 0.7246], ["N", 0.5951, 0.5201, 0.9618], ["Sr", 0.4926, 0.916, 0.8968], ["O", 0.8165, 0.4419, 0.5334], ["N", 0.2138, 0.9964, 0.7072], ["N", 0.722, 0.0661, 0.8771], ["N", 0.4532, 0.139, 0.8826], ["O", 0.9843, 0.807, 0.46], ["O", 0.694, 0.6415, 0.8975], ["O", 0.0274, 0.0044, 0.7727], ["O", 0.9913, 0.7724, 0.8633], ["O", 0.2791, 0.2513, 0.8244], ["Al", 0.1787, 0.0126, 0.5105], ["O", 0.5716, 0.3621, 0.6482], ["O", 0.7947, 0.1327, 0.7344], ["Al", 0.599, 0.1665, 0.8668], ["Al", 0.9286, 0.3182, 0.9448], ["Al", 0.6876, 0.8238, 0.8071], ["O", 0.6043, 0.5281, 0.8322], ["N", 0.1428, 0.2201, 0.7262], ["Al", 0.2112, 0.372, 0.5761], ["Al", 0.5307, 0.4991, 0.6346], ["N", 0.538, 0.7747, 0.6252], ["Sr", 0.2048, 0.413, 0.8754], ["Al", 0.8017, 0.8228, 0.6022], ["O", 0.0009, 0.5922, 0.6378], ["Al", 0.1041, 0.484, 0.6382], ["O", 0.6637, 0.3081, 0.762], ["Al", 0.1253, 0.0196, 0.6609], ["Al", 0.5595, 0.7249, 0.4862], ["O", 0.2816, 0.9223, 0.5286], ["Al", 0.5466, 0.2178, 0.4966], ["O", 0.0273, 0.3544, 0.6284], ["Al", 0.7509, 0.0761, 0.8261], ["O", 0.8896, 0.3894, 0.9864], ["Al", 0.8718, 0.5034, 0.7438], ["O", 0.6384, 0.7637, 0.7642], ["Al", 0.8732, 0.133, 0.6891], ["O", 0.8659, 0.8693, 0.5175], ["Al", 0.0176, 0.9939, 0.585], ["Sr", 0.5588, 0.1779, 0.6909], ["O", 0.8377, 0.8981, 0.729], ["Sr", 0.4886, 0.2764, 0.5856], ["O", 0.357, 0.0966, 0.5963], ["Al", 0.2899, 0.176, 0.631], ["Al", 0.8031, 0.2523, 0.7686], ["O", 0.4333, 0.7984, 0.4776], ["O", 0.3523, 0.4535, 0.4366], ["O", 0.9002, 0.345, 0.4462], ["Al", 0.9701, 0.9382, 0.4896], ["Al", 0.656, 0.657, 0.8507], ["O", 0.941, 0.5476, 0.831], ["Al", 0.9294, 0.7776, 0.549], ["O", 0.4194, 0.2561, 0.4747], ["O", 0.6639, 0.5702, 0.6296], ["O", 0.2691, 0.4194, 0.759], ["O", 0.9367, 0.1156, 0.5962], ["Al", 0.0739, 0.6989, 0.4834], ["Al", 0.3241, 0.7842, 0.5163], ["Al", 0.7577, 0.0828, 0.4872], ["O", 0.6717, 0.9832, 0.5104], ["Sr", 0.1656, 0.8549, 0.8158], ["O", 0.64, 0.3106, 0.8653], ["Al", 0.9164, 0.8989, 0.7737], ["Al", 0.5316, 0.4037, 0.8521], ["Sr", 0.0699, 0.1582, 0.8226], ["O", 0.5885, 0.796, 0.8447], ["O", 0.976, 0.7709, 0.9432], ["O", 0.6572, 0.1301, 0.5841], ["Al", 0.3072, 0.1407, 0.8586], ["N", 0.0386, 0.5271, 0.7511], ["O", 0.0717, 0.3123, 0.5566], ["N", 0.9844, 0.7642, 0.7834], ["O", 0.9854, 0.123, 0.8909], ["N", 0.3524, 0.8619, 0.9605], ["O", 0.7117, 0.908, 0.5751], ["O", 0.593, 0.7493, 0.5361], ["O", 0.1828, 0.663, 0.9734], ["O", 0.7634, 0.1412, 0.6554], ["O", 0.4662, 0.3022, 0.9544], ["Sr", 0.1516, 0.7509, 0.6055], ["N", 0.1989, 0.5202, 0.5963], ["Al", 0.6789, 0.6258, 0.7344], ["O", 0.8151, 0.255, 0.9227], ["O", 0.0283, 0.2125, 0.9633], ["O", 0.823, 0.2901, 0.5894], ["Al", 0.2933, 0.722, 0.9407], ["Sr", 0.9927, 0.5132, 0.5457], ["O", 0.3644, 0.1671, 0.6738], ["Al", 0.0894, 0.2087, 0.9159], ["O", 0.2947, 0.3638, 0.5343], ["O", 0.8787, 0.0272, 0.4626], ["O", 0.2699, 0.7861, 0.6576], ["N", 0.419, 0.7979, 0.7108], ["Al", 0.608, 0.4598, 0.781], ["Sr", 0.6599, 0.5547, 0.5537], ["O", 0.2073, 0.7457, 0.8993], ["O", 0.2911, 0.3083, 0.6109], ["Sr", 0.7814, 0.3997, 0.6554], ["Sr", 0.3446, 0.5284, 0.5001], ["Al", 0.5409, 0.2305, 0.7829], ["O", 0.8119, 0.7062, 0.5665], ["N", 0.9822, 0.0159, 0.6856], ["O", 0.9341, 0.2661, 0.6877], ["Sr", 0.7935, 0.835, 0.9105], ["N", 0.6496, 0.1603, 0.4573], ["O", 0.6161, 0.3171, 0.527], ["Al", 0.9041, 0.6538, 0.6706], ["O", 0.8421, 0.1884, 0.812], ["N", 0.4858, 0.3662, 0.8032]]}, "structure_after_r2scan": {"lattice_angstrom": [[11.81, 0.0, 0.0], [0.0, 11.81, 0.0], [0.0, 0.0, 34.867]], "sites_fractional": [["In", 0.0093, 0.0017, 0.4146], ["In", 0.2734, 0.2775, 0.4203], ["In", 0.9731, 0.4764, 0.4205], ["In", 0.2755, 0.7329, 0.4326], ["In", 0.5397, 0.0356, 0.4168], ["In", 0.7392, 0.249, 0.4226], ["In", 0.4934, 0.4925, 0.4215], ["In", 0.7987, 0.777, 0.4347], ["P", 0.1244, 0.3805, 0.379], ["P", 0.3758, 0.1244, 0.3817], ["P", 0.1412, 0.8627, 0.3837], ["P", 0.3871, 0.6369, 0.3802], ["P", 0.6221, 0.3756, 0.3802], ["P", 0.8769, 0.1301, 0.3798], ["P", 0.6438, 0.8748, 0.3855], ["P", 0.8708, 0.6322, 0.3841], ["In", 0.0043, 0.2548, 0.3376], ["In", 0.2494, 0.997, 0.3387], ["In", 0.003, 0.7492, 0.3398], ["In", 0.2538, 0.5071, 0.3398], ["In", 0.4982, 0.2497, 0.3374], ["In", 0.7537, 0.0006, 0.3381], ["In", 0.5111, 0.7615, 0.3391], ["In", 0.751, 0.5046, 0.3391], ["P", 0.125, 0.125, 0.2964], ["P", 0.375, 0.375, 0.2964], ["P", 0.125, 0.625, 0.2964], ["P", 0.375, 0.875, 0.2964], ["P", 0.625, 0.125, 0.2964], ["P", 0.875, 0.375, 0.2964], ["P", 0.625, 0.625, 0.2964], ["P", 0.875, 0.875, 0.2964], ["In", 0.0, 0.0, 0.254], ["In", 0.25, 0.25, 0.254], ["In", 0.0, 0.5, 0.254], ["In", 0.25, 0.75, 0.254], ["In", 0.5, 0.0, 0.254], ["In", 0.75, 0.25, 0.254], ["In", 0.5, 0.5, 0.254], ["In", 0.75, 0.75, 0.254], ["P", 0.125, 0.375, 0.2117], ["P", 0.375, 0.125, 0.2117], ["P", 0.125, 0.875, 0.2117], ["P", 0.375, 0.625, 0.2117], ["P", 0.625, 0.375, 0.2117], ["P", 0.875, 0.125, 0.2117], ["P", 0.625, 0.875, 0.2117], ["P", 0.875, 0.625, 0.2117], ["In", 0.0, 0.25, 0.1694], ["In", 0.25, 0.0, 0.1694], ["In", 0.0, 0.75, 0.1694], ["In", 0.25, 0.5, 0.1694], ["In", 0.5, 0.25, 0.1694], ["In", 0.75, 0.0, 0.1694], ["In", 0.5, 0.75, 0.1694], ["In", 0.75, 0.5, 0.1694], ["P", 0.125, 0.125, 0.127], ["P", 0.375, 0.375, 0.127], ["P", 0.125, 0.625, 0.127], ["P", 0.375, 0.875, 0.127], ["P", 0.625, 0.125, 0.127], ["P", 0.875, 0.375, 0.127], ["P", 0.625, 0.625, 0.127], ["P", 0.875, 0.875, 0.127], ["In", 0.0012, 0.9967, 0.0846], ["In", 0.2567, 0.2426, 0.0839], ["In", 0.9901, 0.5084, 0.0845], ["In", 0.2549, 0.7445, 0.0835], ["In", 0.5007, 0.9985, 0.0836], ["In", 0.7503, 0.2476, 0.0866], ["In", 0.5019, 0.4982, 0.0842], ["In", 0.751, 0.7493, 0.0814], ["P", 0.1304, 0.3842, 0.0478], ["P", 0.371, 0.1127, 0.0376], ["P", 0.1187, 0.8663, 0.0408], ["P", 0.387, 0.6259, 0.0407], ["P", 0.6094, 0.35, 0.0458], ["P", 0.8649, 0.115, 0.0454], ["P", 0.6305, 0.8832, 0.0401], ["P", 0.8619, 0.6137, 0.0352], ["In", 0.9865, 0.2637, 0.0172], ["In", 0.2766, 0.9499, 0.0001], ["In", 0.0223, 0.7186, 0.9976], ["In", 0.2483, 0.5014, 0.0022], ["In", 0.537, 0.1988, 0.9957], ["In", 0.718, 0.041, 0.9946], ["In", 0.4937, 0.7758, 0.9968], ["In", 0.7181, 0.4637, 0.9976], ["O", 0.8141, 0.1524, 0.5101], ["O", 0.5304, 0.4943, 0.7418], ["N", 0.3883, 0.1544, 0.7527], ["Sr", 0.8168, 0.3202, 0.8602], ["Al", 0.9601, 0.2232, 0.5934], ["Al", 0.0601, 0.0195, 0.7305], ["Al", 0.586, 0.982, 0.5555], ["O", 0.0281, 0.9442, 0.5361], ["O", 0.174, 0.704, 0.7405], ["N", 0.2068, 0.6782, 0.4832], ["O", 0.0205, 0.5119, 0.4761], ["O", 0.0285, 0.6647, 0.5372], ["Al", 0.3307, 0.5389, 0.5964], ["O", 0.4021, 0.368, 0.8895], ["Al", 0.0336, 0.647, 0.7435], ["Al", 0.3223, 0.2698, 0.7849], ["Al", 0.4754, 0.7516, 0.5764], ["N", 0.2152, 0.1795, 0.9026], ["O", 0.9986, 0.3199, 0.9056], ["O", 0.5987, 0.7601, 0.9484], ["Al", 0.569, 0.6192, 0.9331], ["Al", 0.1178, 0.3509, 0.7365], ["O", 0.6771, 0.7437, 0.4756], ["Al", 0.3982, 0.7093, 0.6602], ["O", 0.3913, 0.55, 0.6479], ["Al", 0.816, 0.0774, 0.9102], ["Al", 0.9078, 0.6493, 0.8264], ["O", 0.464, 0.8947, 0.5619], ["Al", 0.2467, 0.7999, 0.7073], ["N", 0.7523, 0.9075, 0.7967], ["Al", 0.7121, 0.9497, 0.7463], ["O", 0.8695, 0.3268, 0.7687], ["O", 0.2794, 0.4175, 0.9538], ["Al", 0.059, 0.7335, 0.9044], ["Al", 0.979, 0.4125, 0.7978], ["O", 0.0504, 0.313, 0.8222], ["O", 0.4517, 0.4518, 0.5848], ["O", 0.2097, 0.9783, 0.8428], ["O", 0.9229, 0.8222, 0.5905], ["Al", 0.2702, 0.2184, 0.5006], ["Sr", 0.9826, 0.2804, 0.4908], ["Al", 0.6964, 0.8108, 0.5245], ["O", 0.9699, 0.703, 0.6984], ["Al", 0.8853, 0.8267, 0.6869], ["O", 0.4771, 0.0809, 0.5305], ["O", 0.0733, 0.9788, 0.4696], ["O", 0.1229, 0.3737, 0.6852], ["O", 0.527, 0.5473, 0.4778], ["N", 0.3416, 0.6681, 0.5626], ["N", 0.7877, 0.5215, 0.701], ["Al", 0.423, 0.4316, 0.9393], ["O", 0.7228, 0.4934, 0.7719], ["O", 0.8056, 0.9792, 0.9489], ["Al", 0.7504, 0.2617, 0.5383], ["Al", 0.0556, 0.2317, 0.6764], ["O", 0.7612, 0.6801, 0.831], ["N", 0.7906, 0.737, 0.6516], ["O", 0.1208, 0.1231, 0.6461], ["N", 0.4111, 0.6032, 0.9324], ["Al", 0.3691, 0.2186, 0.9125], ["O", 0.584, 0.928, 0.7243], ["O", 0.1076, 0.9177, 0.6159], ["Sr", 0.3409, 0.5385, 0.7277], ["O", 0.6034, 0.6729, 0.6975], ["Al", 0.2718, 0.1058, 0.7187], ["Al", 0.766, 0.1067, 0.6065], ["O", 0.2426, 0.0921, 0.5246], ["Al", 0.3554, 0.0004, 0.551], ["Al", 0.6396, 0.669, 0.6499], ["O", 0.1671, 0.2309, 0.4647], ["O", 0.5844, 0.0891, 0.814], ["Al", 0.5389, 0.7837, 0.7257], ["N", 0.5667, 0.4897, 0.9623], ["Sr", 0.4702, 0.8817, 0.8952], ["O", 0.8129, 0.3928, 0.5311], ["N", 0.1908, 0.9547, 0.7077], ["N", 0.6983, 0.0281, 0.8779], ["N", 0.4284, 0.0991, 0.8832], ["O", 0.9727, 0.7628, 0.4637], ["O", 0.6752, 0.6034, 0.8992], ["O", 0.0042, 0.9597, 0.773], ["O", 0.9863, 0.725, 0.8625], ["O", 0.2571, 0.2041, 0.8242], ["Al", 0.1555, 0.9806, 0.5119], ["O", 0.5499, 0.3203, 0.6465], ["O", 0.7709, 0.0881, 0.7346], ["Al", 0.5746, 0.1267, 0.8672], ["Al", 0.9048, 0.2899, 0.9436], ["Al", 0.6673, 0.7786, 0.8076], ["O", 0.582, 0.4868, 0.8334], ["N", 0.1175, 0.1765, 0.7268], ["Al", 0.1897, 0.337, 0.5762], ["Al", 0.5113, 0.4582, 0.6328], ["N", 0.5167, 0.7368, 0.6262], ["Sr", 0.1766, 0.3749, 0.8726], ["Al", 0.7807, 0.778, 0.6019], ["O", 0.975, 0.5448, 0.6382], ["Al", 0.0857, 0.4418, 0.6409], ["O", 0.64, 0.2639, 0.7622], ["Al", 0.1028, 0.978, 0.6613], ["Al", 0.5403, 0.692, 0.4869], ["O", 0.2613, 0.8884, 0.5284], ["Al", 0.528, 0.1843, 0.4967], ["O", 0.0045, 0.3147, 0.6297], ["Al", 0.7259, 0.0334, 0.8266], ["O", 0.87, 0.3734, 0.9834], ["Al", 0.8473, 0.4596, 0.7437], ["O", 0.6171, 0.7178, 0.7649], ["Al", 0.8492, 0.0885, 0.6892], ["O", 0.8453, 0.8285, 0.5175], ["Al", 0.9967, 0.9507, 0.5857], ["Sr", 0.5347, 0.1284, 0.6899], ["O", 0.8147, 0.8538, 0.7293], ["Sr", 0.468, 0.236, 0.5856], ["O", 0.3369, 0.0564, 0.5966], ["Al", 0.2669, 0.1364, 0.6307], ["Al", 0.7793, 0.2081, 0.7683], ["O", 0.4132, 0.7639, 0.4793], ["O", 0.3389, 0.4302, 0.436], ["O", 0.8709, 0.3461, 0.4391], ["Al", 0.9533, 0.8962, 0.4897], ["Al", 0.6376, 0.6145, 0.852], ["O", 0.919, 0.5027, 0.8316], ["Al", 0.9098, 0.7374, 0.5489], ["O", 0.4006, 0.2279, 0.4763], ["O", 0.643, 0.5305, 0.6281], ["O", 0.2455, 0.3759, 0.7599], ["O", 0.9178, 0.0738, 0.5966], ["Al", 0.0569, 0.6522, 0.4866], ["Al", 0.304, 0.7488, 0.5176], ["Al", 0.7428, 0.0462, 0.4838], ["O", 0.6566, 0.9527, 0.5102], ["Sr", 0.1472, 0.8164, 0.8109], ["O", 0.6127, 0.2708, 0.8664], ["Al", 0.8932, 0.854, 0.774], ["Al", 0.5061, 0.3637, 0.8518], ["Sr", 0.0446, 0.1143, 0.823], ["O", 0.5671, 0.7513, 0.8451], ["O", 0.9693, 0.7503, 0.9424], ["O", 0.6414, 0.0921, 0.5825], ["Al", 0.2816, 0.0975, 0.8596], ["N", 0.0134, 0.4828, 0.7509], ["O", 0.0512, 0.2811, 0.5589], ["N", 0.961, 0.7195, 0.7833], ["O", 0.9614, 0.0887, 0.8917], ["N", 0.3541, 0.8385, 0.9625], ["O", 0.6918, 0.8659, 0.5747], ["O", 0.5761, 0.711, 0.5367], ["O", 0.1771, 0.6483, 0.977], ["O", 0.7399, 0.0962, 0.6551], ["O", 0.4474, 0.272, 0.952], ["Sr", 0.1349, 0.7137, 0.605], ["N", 0.179, 0.4825, 0.5988], ["Al", 0.656, 0.58, 0.7341], ["O", 0.7907, 0.2202, 0.924], ["O", 0.0083, 0.1909, 0.9637], ["O", 0.8062, 0.2474, 0.5888], ["Al", 0.2855, 0.7014, 0.9442], ["Sr", 0.9546, 0.487, 0.5653], ["O", 0.3393, 0.1283, 0.6741], ["Al", 0.0646, 0.1764, 0.9158], ["O", 0.2663, 0.3307, 0.5331], ["O", 0.8474, 0.9605, 0.4575], ["O", 0.249, 0.7433, 0.6582], ["N", 0.3955, 0.7546, 0.7119], ["Al", 0.5849, 0.4163, 0.7809], ["Sr", 0.6404, 0.5074, 0.548], ["O", 0.2027, 0.7275, 0.9026], ["O", 0.2695, 0.2677, 0.6098], ["Sr", 0.757, 0.3554, 0.6563], ["Sr", 0.3258, 0.4941, 0.5004], ["Al", 0.5176, 0.1883, 0.783], ["O", 0.7978, 0.6582, 0.5677], ["N", 0.9594, 0.9727, 0.6859], ["O", 0.9094, 0.2215, 0.6876], ["Sr", 0.7785, 0.801, 0.9133], ["N", 0.6332, 0.1323, 0.4569], ["O", 0.6043, 0.2784, 0.5276], ["Al", 0.8786, 0.6097, 0.6709], ["O", 0.8166, 0.1459, 0.8122], ["N", 0.4621, 0.3244, 0.803]]}, "definitions": "The barrier for holes is the channel's valence edge less the insulator's, and that for electrons is the insulator's conduction edge less the channel's. By our own rule, the glass's valence edge passes over one filled level for every 20 anions, which in oxides usually puts it 0.2 to 0.7 eV under the highest, and with nitrogen can put it further. Its conduction edge passes over up to as many empty levels that are spread over fewer than ten atoms.", "run_times": ["r²SCAN and HSE06 on the channel's crystal in our DFT code (8 atoms): 28 s on 16 vCPUs (AMD EPYC).", "melt, quench and vibrations of the glass with PET-MAD, 6 runs (125 atoms): 2,870 to 3,798 s each on 4 vCPUs (AMD EPYC).", "r²SCAN relaxation of the glass in our DFT code, 6 runs (125 atoms): 158 to 760 s each on 16 vCPUs (AMD EPYC, Intel Xeon).", "levels of the glass in our DFT code, once with HSE06 and twice with dielectric-dependent PBE0, 6 runs (125 atoms): 199 to 516 s each on 16 vCPUs (AMD EPYC, Intel Xeon).", "melt and quench of the insulator on the channel with PET-MAD, 10 runs (269 atoms): 1,172 to 1,693 s each on 16 vCPUs (AMD EPYC, Intel Xeon).", "r²SCAN relaxation of the stack in our DFT code, 10 runs (269 atoms): 198 to 366 s each on 16 vCPUs (AMD EPYC, Intel Xeon)."]}